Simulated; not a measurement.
{"formula": "CoMnPtO6", "space_group": "P-31c", "property": "a calculation that gave no result", "of": {"calculation": "magnetocrystalline anisotropy", "settings": {"functional": "r2SCAN", "self-consistent": false}}, "method": {"name": "magnetocrystalline anisotropy, for the crystal as relaxed in r²SCAN+U (U = 2.3 eV on Co and 1.7 eV on Mn)", "program": "dft"}, "notes": ["The remaining notes are on the crystal's structure and ground state.", "r²SCAN+U can choose the wrong magnetic order, or give one to a crystal that really has none."], "caution": "The crystal's structure or ground state is in some doubt; see the notes after the results.", "structure": {"cell": {"a": 4.864, "c": 8.283}, "sites": [["Co", "2c", "1/3", "2/3", 0.25], ["Mn", "2b", 0, 0, 0], ["Pt", "2d", "2/3", "1/3", 0.25], ["O", "12i", 0.0131, 0.344, 0.123]], "relaxed_in": "r²SCAN+U (U = 2.3 eV on Co and 1.7 eV on Mn)", "starting_structure": "a calculated one from the Alexandria database"}, "ground_state": {"method": "r²SCAN+U", "program": "dft", "energy_above_hull_meV_per_atom": 134, "magnetic_order": "ferromagnetic"}, "notes_on_the_results": {"notes": ["The anisotropy is not settled, since the spins' response to spin–orbit coupling comes out unstable. An unstable response may be the method's fault, or the calculated collinear order may be no minimum.", "The remaining notes are on the crystal's structure and ground state.", "The crystal comes out as a metal with its U, which suits insulators: a U favours moments, and an order of charges or orbitals that would open a gap can be missed."]}, "run_times": {"this_calculation": ["r²SCAN single point with force-theorem magnetic anisotropy, stopped by an error, 3 runs (18 atoms, 320 k-points, spin-polarised): 61 s to 2.2 min each on 16 vCPUs (Intel Xeon), summing to 4.3 min."]}}